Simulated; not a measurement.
{"formula": "Pb9(ClO4)2F16", "space_group": "R-3", "property": "dielectric response", "method": {"name": "r²SCAN perturbation theory for the field, and r²SCAN+rVV10 finite displacements for the vibrations, at 0 K", "program": "dft", "known_error": "In our tests of r²SCAN on salts of Pb or Bi, without spin–orbit coupling, the static permittivity was typically 17% from the measured one and up to 68% (12 crystals), and no electronic permittivity under 10 was compared with a measurement."}, "notes": ["The indices and the reflectance, at normal incidence, hold well below the gap and above the vibrations, and the polarisability is by Clausius and Mossotti's relation. A single permittivity is a mean over directions, and the single index and the reflectance follow from the mean electronic permittivity. The principal indices are listed lowest first, and the birefringence is their spread.", "Tensors have x along a and y in the plane of a and b, and a Born tensor is that of the atom at its site's listed position, with a row for each direction of the field. An element's sites are numbered in the structure's order.", "The listed frequencies are harmonic, at Γ and transverse, with each degenerate set given once. Stability away from Γ wasn't calculated.", "The remaining notes are on the crystal's structure and ground state.", "The gap of a halide in r²SCAN+rVV10 is typically 25 to 35% too narrow, by our tests.", "With spin–orbit coupling a gap in r²SCAN+rVV10 is usually too narrow, so it needn't be nearer the real one than the gap without."], "caution": "The crystal's structure or ground state is in some doubt; see the notes after the results.", "structure": {"cell": {"a": 7.328, "c": 36.784}, "sites": [["Pb", "3a", 0, 0, 0], ["Pb", "6c", 0, 0, 0.3419], ["Pb", "18f", 0.0088, 0.36, 0.4181], ["Cl", "6c", 0, 0, 0.1584], ["O", "6c", 0, 0, 0.198], ["O", "18f", 0.0359, 0.8337, 0.1454], ["F", "6c", 0, 0, 0.068], ["F", "6c", 0, 0, 0.2732], ["F", "18f", 0.0058, 0.2374, 0.5986], ["F", "18f", 0.0068, 0.3563, 0.3549]], "relaxed_in": "r²SCAN+rVV10", "starting_structure": "a measured one from the Crystallography Open Database"}, "values": {"static_permittivity": 21.5, "electronic_permittivity": 3.02, "ionic_permittivity": 18.5, "refractive_index": 1.74, "principal_refractive_indices": [1.735, 1.738, 1.738], "birefringence": 0.004, "reflectance_below_the_gap": 0.072, "electronic_polarisability_Å3_per_formula_unit": 54.7, "static_permittivity_tensor": [[26.1, 0, 0], [0, 26.1, 0], [0, 0, 12.3]], "electronic_permittivity_tensor": [[3.02, 0, 0], [0, 3.02, 0], [0, 0, 3.01]], "born_charges_e": [{"site": "Pb1", "mean": 3.19, "tensor": [[3.27, 0.05, 0], [-0.05, 3.27, 0], [0, 0, 3.02]]}, {"site": "Pb2", "mean": 3.21, "tensor": [[3.29, -0.02, 0], [0.02, 3.29, 0], [0, 0, 3.07]]}, {"site": "Pb3", "mean": 3.17, "tensor": [[3.5, 0.29, -0.37], [0.27, 3.13, 0.3], [-0.24, 0.34, 2.9]]}, {"site": "Cl", "mean": 3.59, "tensor": [[2.87, -0.02, 0], [0.02, 2.87, 0], [0, 0, 5.04]]}, {"site": "O1", "mean": -1.62, "tensor": [[-0.8, 0.01, 0], [-0.01, -0.8, 0], [0, 0, -3.25]]}, {"site": "O2", "mean": -1.25, "tensor": [[-1.11, 0.33, 0.3], [0.34, -1.23, -0.26], [0.48, -0.43, -1.41]]}, {"site": "F1", "mean": -1.62, "tensor": [[-1.69, -0.08, 0], [0.08, -1.69, 0], [0, 0, -1.48]]}, {"site": "F2", "mean": -1.61, "tensor": [[-1.64, 0.03, 0], [-0.03, -1.64, 0], [0, 0, -1.54]]}, {"site": "F3", "mean": -1.55, "tensor": [[-2.21, -0.59, -0.13], [-0.62, -1.49, 0.2], [-0.09, 0.2, -0.94]]}, {"site": "F4", "mean": -1.56, "tensor": [[-1.58, -0.04, -0.03], [-0.04, -1.45, 0.12], [-0.03, 0.07, -1.66]]}], "infrared_active_frequencies_cm-1": [45, 52, 55, 65, 70, 79, 89, 93, 109, 114, 116, 119, 122, 135, 150, 157, 171, 179, 179, 193, 213, 247, 250, 269, 277, 295, 328, 360, 456, 611, 620, 937, 1098, 1098], "permittivity_that_each_adds": [3.23, 2.82, 0.04, 0.71, 0.07, 1.4, 0.5, 0.62, 0.05, 1.02, 3.61, 0.04, 0.16, 1.74, 0.44, 0.08, 0.0, 0.01, 0.46, 0.03, 0.41, 0.21, 0.01, 0.06, 0.2, 0.21, 0.07, 0.1, 0.0, 0.02, 0.01, 0.0, 0.05, 0.07], "other_optical_frequencies_cm-1": [37, 48, 58, 62, 74, 82, 84, 97, 103, 109, 120, 126, 132, 140, 144, 174, 184, 191, 200, 217, 245, 255, 275, 277, 279, 336, 362, 364, 456, 616, 616, 937, 1057, 1108], "highest_polar_longitudinal_frequency_cm-1": 1140}, "ground_state": {"method": "r²SCAN+rVV10", "program": "dft", "energy_above_hull_meV_per_atom": 43, "magnetic_order": "none"}, "notes_on_the_results": {"notes": ["Of the 18.5 that the ions add to the mean permittivity, 3.61 comes from the vibration at 116 cm⁻¹ (kinetic energy 59% F, 21% Pb and 19% O), 3.23 from that at 45 cm⁻¹ (85% Pb) and 2.82 from that at 52 cm⁻¹ (73% Pb and 14% F). The polar vibrations' mean frequency, weighted by what each adds and taken over inverse squares, is 71 cm⁻¹.", "The lowest optical vibration's kinetic energy is 92% Pb, and the highest one's 56% O and 44% Cl.", "The structure's symmetry forbids piezoelectricity.", "The remaining notes are on the crystal's structure and ground state.", "The ground state's band edges weren't searched for again with spin–orbit coupling, so its gap with that may be too wide."]}, "run_times": {"this_property": ["r²SCAN+rVV10 finite-difference Γ-point phonons with their ground state (35 atoms, 25 k-points): 5.6 min on 16 vCPUs (AMD EPYC).", "r²SCAN DFPT permittivity and Born charges with their ground state (35 atoms, 25 k-points, further k-points of its own for the field's response): 5 s on one H100 GPU.", "Together these used 90 vCPU-minutes and 5 s of an H100."]}}